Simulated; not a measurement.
{"formula": "SrTeO4", "space_group": "Pbcn", "property": "effective masses", "method": {"name": "r²SCAN without spin–orbit coupling or phonons, as the bare bands' conductivity masses, averaged over each edge's carriers at 300 K", "program": "The DFT code and BoltzTraP2 26.3.1", "known_error": "We have no test on bands as narrow as its holes', whose masses depend strongly on the functional, and whose real carriers often hop as small polarons, while in our tests the electrons' masses of 12 semiconductors were 8% off HSE06's."}, "notes": ["A carrier's mass is the harmonic mean over directions.", "The distance to the next band is the least at one k-point, among the states within 0.1 eV of the edge.", "Coordinates of k are in the reciprocal axes of the conventional cell.", "The remaining notes are on the crystal's structure and ground state.", "The gap in r²SCAN is typically 20 to 30% too narrow, by our tests."], "structure": {"cell": {"a": 5.6, "b": 13.15, "c": 5.03}, "sites": [["Sr", "4c", 0, 0.1664, 0.25], ["Te", "4c", 0, 0.4302, 0.25], ["O", "8d", 0.1874, 0.4577, 0.5724], ["O", "8d", 0.2143, 0.3333, 0.1314]], "relaxed_in": "r²SCAN", "starting_structure": "a measured one from the Crystallography Open Database"}, "values": {"electron_mass_mₑ": 0.57, "electron_masses_by_direction_mₑ": {"along c": 0.5, "along b": 0.54, "along a": 0.72}, "electron_density_of_states_mass_mₑ": 0.56, "effective_density_of_conduction_states_at_300_K_per_cm3": 1.1e+19, "conduction_bottom_at": "Γ", "distance_to_the_next_conduction_band_eV": 0.53, "hole_mass_mₑ": 3.6, "hole_masses_by_direction_mₑ": {"along a": 1.8, "along c": 4.5, "along b": 21}, "hole_density_of_states_mass_mₑ": 6.2, "effective_density_of_valence_states_at_300_K_per_cm3": 3.9e+20, "valence_top_at": "near k = (0, 0.39, 0)", "distance_to_the_next_valence_band_eV": 0.0}, "ground_state": {"method": "r²SCAN", "program": "dft", "energy_above_hull_meV_per_atom": 0, "magnetic_order": "none"}, "run_times": {"this_property": ["r²SCAN single point with band energies, 5 runs (24 atoms, 24 k-points): from 9 s (bands at 40 k-points) to 41 s (bands at 320 k-points) on 16 vCPUs (AMD EPYC), summing to 2.2 min.", "r²SCAN single point with band energies (24 atoms, 24 k-points, bands at 14 k-points): 20 s on 4 vCPUs (AMD EPYC).", "BoltzTraP2, band interpolation and Boltzmann transport (24 atoms, 10 bands, 449 irreducible k-points): 14 s on 4 vCPUs (AMD EPYC).", "Together these used 37 vCPU-minutes."]}}